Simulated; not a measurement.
{"formula": "HfCu6Al", "space_group": "Pmm2", "property": "optical response and colour of a metal", "method": {"name": "r²SCAN", "program": "dft", "known_error": "In our tests on 21 metals, its reflectance near 633 nm missed the measured one by 4 percentage points in the median, but by 19 to 28 in copper, TiN and AuAl₂, and in an earlier test by 38 in VN."}, "notes": ["The spectrum is that of independent particles, without local fields or spin–orbit coupling. The free electrons' damping isn't calculated, but taken as 0.1 eV. The transitions between bands are smeared by 0.1 eV, and their lifetimes, which would smooth peaks and dips, are left out.", "A reflectance is a flat surface's at normal incidence, and the colour is that of its mirror reflection in daylight. They and ε are means over polarisations. The film is free-standing and has that mean ε, and the sunlight is AM1.5G. The sphere is far smaller than the wavelength, and a value for a range is a mean over photon energy.", "r²SCAN puts the filled d bands of Cu too high, so any transitions from them begin too low, in a true metal by some tenths of an eV.", "The lowest plasmon is taken as the first energy at which ε₁ rises through zero with an ε₂ under 2, or under 5 if that zero is sharp. The strongest peak of energy loss can lie far higher. Over 8 eV ε₁ often grazes zero, so the plasmon can be many eV wide, and another zero could have counted. Its energy hasn't been tested against measurement."], "values": {"unscreened_plasma_energy_of_free_electrons_eV": 4.19, "least_unscreened_plasma_energy_over_polarisations_eV": 3.6, "polarisation_of_plasmon_and_onset": "along b", "lowest_plasmon_eV": 14.06, "interband_onset_eV": null, "reflectance_percent": {"450 nm": 53, "550 nm": 55, "633 nm": 58, "650 nm": 59}, "permittivity_at_633_nm": {"ε1": -5.9, "ε2": 21}, "interband_ε2": {"0.5 eV": 73, "0.75 eV": 45, "1 eV": 43, "1.25 eV": 42, "1.5 eV": 29, "2 eV": 20, "3 eV": 16, "5 eV": 8.3}, "plasmonic_quality_−ε1/ε2_at_633_nm": 0.28, "colour_CIELAB": {"L*": 79, "a*": 1, "b*": 3, "C*": 3}, "sunlight_absorbed_by_an_opaque_piece_percent": 38, "daylight_through_a_10_nm_film_percent": 25, "width_of_hyperbolic_range_eV": 0.0, "absorption_of_a_small_sphere_in_water_um2_per_um3": {"400 to 700 nm": 14, "700 to 1350 nm": 4.6}, "mean_interband_ε2_from_800_to_2500_nm": 44}, "structure": {"cell": {"a": 4.314, "b": 5.238, "c": 4.602}, "sites": [["Hf", "1a", 0, 0, 0], ["Cu", "1b", 0, 0.5, 0.013], ["Cu", "1c", 0.5, 0, 0.6531], ["Cu", "2g", 0, 0.2661, 0.505], ["Cu", "2h", 0.5, 0.2609, 0.1998], ["Al", "1d", 0.5, 0.5, 0.7115]], "relaxed_in": "r²SCAN", "starting_structure": "a calculated one from the Open Quantum Materials Database"}, "ground_state": {"method": "r²SCAN", "program": "dft", "energy_above_hull_meV_per_atom": 84, "magnetic_order": "none"}, "notes_on_the_results": {"notes": ["The free electrons' plasma energy is 4.19 eV (4.4 along a, 4.5 along b and 3.6 along c). The plasmon is given for light polarised along b, where the crystal conducts best. With the transitions between bands, the lowest plasmon lies at 14.06 eV, where that polarisation's ε₁ rises through zero and ε₂, with the free electrons' part, is 1.0.", "For light polarised along b, the ε₂ of the transitions between bands is already over 1 at 0.3 eV, the lowest energy that is looked at, so no onset is given. A clear window, in which it stays under 1 just above the plasmon, is looked for only where the plasmon lies under 5 eV.", "At 633 nm, by axis, ε is 2.0 + 11i along a, −16 + 21i along b and −3.4 + 31i along c. Depending on the polarisation, it reflects 41% along a, 72% along b and 62% along c, a contrast of 31 points.", "The absorption of a small sphere of it in water has no strong, clear peak between 0.5 and 5 eV, but rises to 64 μm² per μm³ by 5 eV. The sphere's plasmon needs ε₁ near −3.5 and a small ε₂.", "From 1.49 eV to 3.52 eV, ε₁ is negative for one polarisation and positive for another, and that is the widest of several such stretches. But to count as hyperbolic it has to be larger in size than ε₂ in both, and no such range is 0.05 eV wide. Within that stretch it comes nearest at 2.56 eV, where ε is 9.7 + 14i along a, −9.3 + 12i along b and −1.8 + 16i along c."]}, "run_times": {"this_property": ["r²SCAN single point with independent-particle optics (8 atoms, 560 k-points, 280-point k-mesh for the optics, 112 bands, k·p interpolation between the k-points): 99 s on 4 vCPUs (Intel Xeon)."]}}